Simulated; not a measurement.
{"formula": "RbLi6(BO3)2F", "space_group": "Pnma", "property": "refractive index and optical absorption", "method": {"name": "r²SCAN by independent particles, moved to HSE06's gap, without excitons, local fields, phonons or spin–orbit coupling", "program": "dft", "known_error": "In our tests on 54 crystals with direct gaps over 1.2 eV, it missed the refractive index measured below the gap by 3% on average, while Abbe numbers were about a quarter too high, and absorption near the edge was often only half the measured."}, "notes": ["The onsets share the error of HSE06's gap. In our tests on 19 crystals other than halides to which it gave over 6 eV, HSE06 missed the measured gap, mostly an edge of absorption, by 0.65 eV on average, and was usually too narrow.", "The remaining notes are on the crystal's structure and ground state.", "The gap in r²SCAN is typically 20 to 30% too narrow, by our tests."], "structure": {"cell": {"a": 8.427, "b": 15.972, "c": 5.08}, "sites": [["Rb", "4c", 0.1245, 0.25, 0.1127], ["Li", "8d", 0.0729, 0.0579, 0.8636], ["Li", "8d", 0.2001, 0.0372, 0.2981], ["Li", "8d", 0.2135, 0.6391, 0.1176], ["B", "8d", 0.0704, 0.587, 0.5946], ["O", "8d", 0.071, 0.1055, 0.5229], ["O", "8d", 0.0776, 0.5713, 0.8642], ["O", "8d", 0.2096, 0.5773, 0.4518], ["F", "4c", 0.3171, 0.25, 0.5907]], "relaxed_in": "r²SCAN", "starting_structure": "a measured one from the Crystallography Open Database"}, "values": {"refractive_index_at_long_wavelengths": 1.53, "electronic_permittivity": 2.33, "refractive_index_at_589_nm": 1.54, "refractive_index_at_589_nm_by_polarisation": {"along a": 1.56, "along b": 1.51, "along c": 1.54}, "birefringence_at_long_wavelengths": 0.04, "birefringence_at_589_nm": 0.042, "abbe_number": 72, "onset_of_direct_absorption_at_1_per_μm_eV": 7.18, "onset_above_band_gap_eV": 0.96, "onset_of_direct_absorption_at_10_per_μm_eV": 8.56, "direct_absorption_at_589_nm_per_μm": 0, "efficiency_of_an_ideal_solar_cell_0.5_μm_thick_by_direct_absorption_percent": 0.0}, "ground_state": {"method": "r²SCAN", "program": "dft", "energy_above_hull_meV_per_atom": 5, "magnetic_order": "none"}, "notes_on_the_results": {"notes": ["Every transition is moved up by 1.10 eV, which makes the least direct gap 6.35 eV, as in HSE06. The band gap in HSE06 is 6.22 eV, and without phonons nothing is absorbed between the two.", "The transition across r²SCAN's least direct gap, at Γ, is weak: its Kane energy 2|p|²/m is 0.01 eV, as a mean over polarisations (0.00 along a, 0.00 along b and 0.03 along c). That is summed over the 2 transitions within about 0.03 eV of the lowest. The first transition at that point whose mean Kane energy is 1 eV or more lies 2.57 eV higher.", "Direct absorption that is under 1 per μm, but can still matter in a thick piece, begins at the least direct gap of 6.35 eV.", "Some polarisation reaches 1 per μm at 7.09 eV, and at 7.44 eV all of them do, a spread of 0.35 eV. By axis, it is first reached at 7.20 eV along a, 7.44 eV along b and 7.09 eV along c.", "Up to 13 eV, the mean ε₂, smoothed by 0.1 eV, has peaks of 3.0 at 9.9 eV and 2.6 at 11.8 eV."]}, "run_times": {"this_property": ["HSE06 single point with band energies (64 atoms, 8 k-points, bands at 5 k-points): 38 s on 16 vCPUs (AMD EPYC).", "r²SCAN single point with independent-particle optics (64 atoms, 24 k-points, 313 bands, k·p interpolation between the k-points): 60 s on 16 vCPUs (AMD EPYC).", "r²SCAN single point with independent-particle optics (64 atoms, 24 k-points, 1 k-point for the optics, 107 empty bands): 37 s on 16 vCPUs (AMD EPYC).", "Together these used 36 vCPU-minutes."]}}